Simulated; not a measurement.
{"formula": "LaAu9Bi2", "space_group": "R-3m", "property": "electric field gradients and quadrupole couplings", "method": {"name": "r²SCAN", "program": "dft", "known_error": "These runs use's own PAW data, which differ from the ground state's."}, "notes": ["Spin–orbit coupling is left out, which can move the gradients at and beside Au and Bi. In our tests it moved some heavy elements' by next to nothing, and Bi's in Bi₂Se₃ by over half."], "values": {"sites": {"La": {"Vzz_1e21_V_per_m2": 8.4, "asymmetry": 0.0, "isotope": "139La", "quadrupole_coupling_size_MHz": 41.8, "highest_NQR_line_MHz": 8.97}, "Au1": {"Vzz_1e21_V_per_m2": -18.3, "asymmetry": 0.0, "isotope": "197Au", "quadrupole_coupling_size_MHz": 242, "highest_NQR_line_MHz": 121}, "Au2": {"Vzz_1e21_V_per_m2": -29.7, "asymmetry": 0.0, "isotope": "197Au", "quadrupole_coupling_size_MHz": 393, "highest_NQR_line_MHz": 197}, "Au3": {"Vzz_1e21_V_per_m2": -19.3, "asymmetry": 0.43, "isotope": "197Au", "quadrupole_coupling_size_MHz": 255, "highest_NQR_line_MHz": 131}, "Bi": {"Vzz_1e21_V_per_m2": -13.4, "asymmetry": 0.0, "Vzz_axis": "along c", "isotope": "209Bi", "quadrupole_coupling_size_MHz": 136, "highest_NQR_line_MHz": 22.7}}}, "structure": {"cell": {"a": 5.618, "c": 28.07}, "sites": [["La", "3a", 0, 0, 0], ["Au", "3b", 0, 0, 0.5], ["Au", "6c", 0, 0, 0.333], ["Au", "18h", 0.1657, 0.8343, 0.2505], ["Bi", "6c", 0, 0, 0.1449]], "relaxed_in": "r²SCAN", "starting_structure": "a calculated one from the Alexandria database"}, "ground_state": {"method": "r²SCAN", "program": "dft", "energy_above_hull_meV_per_atom": 36, "magnetic_order": "none"}, "notes_on_the_results": {"notes": ["The gradients are for atoms at rest. Vzz is the tensor's principal value of largest size. A coupling is the size of eQVzz/h, for the isotope's tabulated quadrupole moment Q (Stone, IAEA, INDC(NDS)-0833, 2021, and for Bi arXiv:2503.19488). A site's number counts its element's sites in the structure's order.", "By Löwdin's projections in the DFT code, Bi's p orbital along the axis of Vzz holds 1.17 electrons, and the two across it 1.06 each on average. These counts move charge from anions to cations, so they compare only between sites with like neighbours, and to about 0.03 electron. In our tests an imbalance of under 0.2 electron followed the gradient poorly.", "The gradient at Au1, Au2 and Au3 is less sure than the known error says. Those of linear gold(I) were 11 to 38% too small, and those of square-planar gold(III) up to 1.9 mm/s off, most of all where the measured one is near zero.", "At La, Au1, Au2 and Au3, a coarser mesh of k-points may change the gradient by up to a quarter, or by 0.04 × 10²¹ V/m² where it is small."]}, "run_times": {"this_property": ["r²SCAN single point with electric field gradients (12 atoms, 864 k-points): 2.8 min on 4 vCPUs (Intel Xeon).", "r²SCAN single point with electric field gradients on a coarser k-mesh as a check (12 atoms, 392 k-points): 22 s on 4 vCPUs (Intel Xeon).", "r²SCAN single point (12 atoms, 392 k-points): 28 s on 4 vCPUs (AMD EPYC).", "Together these used 15 vCPU-minutes."]}}